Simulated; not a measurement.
{"title": "Be dissolved in CsCl-type RuSi", "series": ["Be in silicides, between the sites", "Be in silicides, on a metal's site", "Be in silicides, on a non-metal's site", "Guests in CsCl-type RuSi, between the sites", "Guests in CsCl-type RuSi, on the Ru site", "Guests in CsCl-type RuSi, on the Si site"], "method": "Plane-wave PAW DFT in our DFT code, in a neutral periodic cell of the ideal crystal, of fixed size, at 0 K, with no zero-point energy or spin–orbit coupling. The learned potential PET-OMat-S 1.0 proposed starting structures, and gives none of the values. r²SCAN relaxed them with quicker settings: a 2×2×2 k-mesh, a smearing of 0.2 eV, coarser grids, larger cores for a host's late metals, and plane waves that fade out around 390 eV. r²SCAN's energies are single points at those structures, on a 6×6×6 mesh (interpolated from a coarser one) with that cutoff at 450 eV and a search for lower electronic and magnetic states, and are extrapolated from a smearing of 0.1 eV to none. PBEsol, RPBE and optB86b-vdW gave single points on the coarse mesh, with spin only where r²SCAN has moments and with those structures stretched to each one's own lattice, and take r²SCAN's correction for the mesh.", "definitions": "A solution energy is that of putting one guest atom in the crystal, and is positive where that costs energy. The guest comes from hexagonal close-packed Be. A removed host atom goes to a reservoir at either of two limits. Each is where the host meets that pure element (hexagonal close-packed Ru; diamond-cubic Si) or, if that comes first, where the other element's vacancies cost nothing. Each method has its own limits, which are named as in r²SCAN. These are outer bounds, which ignore antisites, the host's other compounds and any that the guest would form. A relaxation volume is by how much the defect would swell a free crystal, from the cell's pressure. The strain energy is roughly what that swelling would take off the solution energy, and hasn't been taken off. A route's highest saddle includes the making of any vacancy, and so is its activation energy in equilibrium, along its easiest direction. Routes and sites that aren't listed aren't compared, and may be lower.", "known_errors": "These solution energies haven't been checked against measurements. Interstitials' barriers in compounds haven't been checked against measurements. In compounds, activation energies were on average 51% off the measured ones, and 9 of 10 were too high. That misses our mark for the values. In tests, a final mesh 1.6 times as dense moved 9 solution energies by 0.03 eV on average (0.9% of their size, and 0.06 eV at most). Cells of twice the size moved 15 solution energies by 0.05 eV on average (1.4% of their size, and 0.19 eV at most). VASP in our DFT code's place moved 9 solution energies by 0.01 eV on average (0.3% of their size, and 0.03 eV at most).", "doubts": ["Some of these results are doubtful; see the notes after them."], "host": {"name": "CsCl-type RuSi", "structure": "CsCl type", "space_group": "Pm-3m (221)", "r²SCAN lattice constants, Å": [2.914, 2.914, 2.914], "r²SCAN bulk modulus, GPa": 279, "supercell": "108 sites, at least 12.36 Å from their images", "formation energy, eV per atom": {"r²SCAN": -0.65, "PBEsol": -0.71, "RPBE": -0.6, "optB86b-vdW": -0.59}, "r²SCAN mean Bader charges, e": {"Ru": -0.78, "Si": 0.78}, "r²SCAN chemical potentials, in eV from the pure elements'": {"Si-rich": {"Ru": -1.3, "Si": 0.0}}}, "sites": {"on the Ru site": {"solution energy, eV": {"against pure Ru": {"r²SCAN": 2.94, "PBEsol": 2.76, "RPBE": 2.69, "optB86b-vdW": 2.77}, "Ru-rich (where Si vacancies cost nothing)": {"PBEsol": 2.25, "RPBE": 1.96, "optB86b-vdW": 2.19}, "Si-rich": {"r²SCAN": 1.64, "PBEsol": 1.33, "RPBE": 1.49, "optB86b-vdW": 1.59}}, "in r²SCAN": {"guest's nearest atoms' distances, Å": {"Si": [2.49, 2.5, 2.5, 2.5, 2.5, 2.5, 2.5, 2.5], "Ru": [2.86, 2.87, 2.88, 2.88, 2.88, 2.88]}, "guest's Bader charge, e": 1.54, "guest's Bader volume, Å³": 2.5, "guest's moment, μB": 0.0, "relaxation volume, Å³": -2.0, "those distances in the perfect crystal, Å": {"Si": [2.52, 2.52, 2.52, 2.52, 2.52, 2.52, 2.52, 2.52], "Ru": [2.91, 2.91, 2.91, 2.91, 2.91, 2.91]}, "guest's distance from the site, Å": 0.01, "largest move of a host atom, Å": 0.04, "strain energy of the fixed cell, eV": 0.0, "atoms around the guest (x y z from it, Å)": "Si -1.44 -1.44 1.44; Si -1.44 -1.44 -1.44; Si 1.45 -1.44 1.44; Si 1.45 -1.44 -1.44; Si -1.44 1.45 1.44; Si -1.44 1.45 -1.44; Si 1.44 1.45 1.44; Si 1.44 1.45 -1.44; Ru 0.00 -2.86 0.00; Ru -2.87 0.01 0.00; Ru 2.88 0.01 0.00; Ru 0.00 0.01 2.88; Ru 0.00 0.01 -2.88; Ru 0.00 2.88 0.00"}}, "on the Si site": {"solution energy, eV": {"against pure Si": {"r²SCAN": -0.53, "PBEsol": -0.18, "RPBE": -0.37, "optB86b-vdW": -0.36}, "Ru-rich (where Si vacancies cost nothing)": {"PBEsol": -1.1, "RPBE": -0.84, "optB86b-vdW": -0.96}, "Si-rich": {"r²SCAN": -0.53, "PBEsol": -0.18, "RPBE": -0.37, "optB86b-vdW": -0.36}}, "in r²SCAN": {"guest's nearest atoms' distances, Å": {"Ru": [2.54, 2.54, 2.54, 2.54, 2.54, 2.54, 2.54, 2.54], "Si": [2.85, 2.85, 2.85, 2.85, 2.86, 2.86]}, "guest's Bader charge, e": 1.57, "guest's Bader volume, Å³": 2.3, "guest's moment, μB": 0.0, "relaxation volume, Å³": -4.5, "those distances in the perfect crystal, Å": {"Ru": [2.52, 2.52, 2.52, 2.52, 2.52, 2.52, 2.52, 2.52], "Si": [2.91, 2.91, 2.91, 2.91, 2.91, 2.91]}, "guest's distance from the site, Å": 0.0, "largest move of a host atom, Å": 0.06, "strain energy of the fixed cell, eV": 0.01, "atoms around the guest (x y z from it, Å)": "Ru -1.47 -1.46 -1.47; Ru -1.47 -1.46 1.47; Ru -1.46 1.47 -1.47; Ru 1.47 -1.47 -1.47; Ru -1.46 1.47 1.47; Ru 1.47 1.47 -1.47; Ru 1.47 -1.47 1.47; Ru 1.47 1.47 1.47; Si -2.85 0.00 0.00; Si 0.00 -2.85 0.00; Si 0.00 0.00 2.85; Si 0.00 0.00 -2.85; Si 2.86 0.00 0.00; Si 0.00 2.86 0.00"}}, "added, as an interstitial": {"solution energy, eV": {"r²SCAN": 4.02, "PBEsol": 3.86, "RPBE": 3.58, "optB86b-vdW": 3.61}, "agreement": "r²SCAN, PBEsol, RPBE and optB86b-vdW put it from 3.58 to 4.02 eV, a spread of 11% of r²SCAN's value.", "in r²SCAN": {"form": "The guest lies off the sites, 1.46 Å from the nearest.", "guest's nearest atoms' distances, Å": {"Si": [1.93, 1.93], "Ru": [2.15, 2.15, 2.15, 2.15]}, "guest's Bader charge, e": 1.39, "guest's Bader volume, Å³": 1.9, "guest's moment, μB": 0.0, "relaxation volume, Å³": 13.2, "atoms around the guest (x y z from it, Å)": "Si 0.00 0.00 -1.93; Si 0.00 0.00 1.93; Ru 1.52 -1.52 0.00; Ru -1.52 -1.52 0.00; Ru 1.52 1.52 0.00; Ru -1.52 1.52 0.00; Si 0.00 -2.92 -1.46; Si 2.92 0.00 -1.46; Si -2.92 0.00 -1.46; Si 0.00 2.92 -1.46; Si 0.00 -2.92 1.46; Si 2.92 0.00 1.46; Si -2.92 0.00 1.46; Si 0.00 2.92 1.46", "strain energy of the fixed cell, eV": 0.11}}}, "compared": {"Ru-rich (where Si vacancies cost nothing)": {"lowest of these sites": {"r²SCAN": "Si site", "PBEsol": "Si site", "RPBE": "Si site", "optB86b-vdW": "Si site"}, "each route's highest saddle over the guest on its lowest site, eV": {"as an interstitial": {"r²SCAN": 5.69, "PBEsol": 5.93, "RPBE": 5.3, "optB86b-vdW": 5.51}, "by Ru vacancies": {"r²SCAN": 6.92, "PBEsol": 8.12, "RPBE": 6.8, "optB86b-vdW": 7.4}, "by Si vacancies": {"r²SCAN": 2.4, "PBEsol": 2.37, "RPBE": 2.09, "optB86b-vdW": 2.11}}, "lowest of these routes": {"r²SCAN": "by Si vacancies", "PBEsol": "by Si vacancies", "RPBE": "by Si vacancies", "optB86b-vdW": "by Si vacancies"}}, "Si-rich": {"lowest of these sites": {"r²SCAN": "Si site", "PBEsol": "Si site", "RPBE": "Si site", "optB86b-vdW": "Si site"}, "each route's highest saddle over the guest on its lowest site, eV": {"as an interstitial": {"r²SCAN": 5.42, "PBEsol": 5.01, "RPBE": 4.83, "optB86b-vdW": 4.91}, "by Ru vacancies": {"r²SCAN": 6.11, "PBEsol": 5.36, "RPBE": 5.39, "optB86b-vdW": 5.6}, "by Si vacancies": {"r²SCAN": 2.67, "PBEsol": 3.29, "RPBE": 2.56, "optB86b-vdW": 2.71}}, "lowest of these routes": {"r²SCAN": "by Si vacancies", "PBEsol": "by Si vacancies", "RPBE": "by Si vacancies", "optB86b-vdW": "by Si vacancies"}}}, "notes_on_the_results": {"doubts": ["In r²SCAN the guest and a vacancy on the Si sites still repel by 0.39 eV when 5.05 Å apart. If that comes from the cell's size, that site's solution, binding and activation energies are off by up to as much.", "The route by Ru vacancies has doubts, which its own record lists.", "The route by Si vacancies has doubts, which its own record lists."]}, "run_times": ["r²SCAN relaxation of the perfect supercell, in our DFT code (108 atoms): 90 s on 16 vCPUs (Intel Xeon).", "r²SCAN single points at the full cutoff, on the fine mesh with a search for lower electronic states, and on the coarse mesh, in our DFT code, 5 runs (108 to 109 atoms): 39 to 44 s each on one H100.", "single points in PBEsol, RPBE, optB86b-vdW, in our DFT code, 4 runs (108 to 109 atoms): 11 to 13 s each on one H100.", "relaxations of a reference crystal or molecule in each functional, in our DFT code, 8 runs (2 to 8 atoms): 6 to 18 s each on 8 vCPUs (AMD EPYC, Intel Xeon).", "a search for single sites' forms with the learned potential PET-OMat-S 1.0, which only proposes structures, 2 runs (108 atoms): 46 to 56 s each on 4 vCPUs (AMD EPYC).", "r²SCAN relaxations of one site, in our DFT code, 2 runs (108 atoms): 48 to 60 s each on 8 vCPUs (AMD EPYC 9755).", "a search for forms and paths with the learned potential PET-OMat-S 1.0, which only proposes structures (109 atoms): 358 s on 8 vCPUs (Intel Xeon).", "a stretch of the search for the lowest path, which is many r²SCAN relaxations and elastic bands, in our DFT code (109 atoms): 58 s on one H100."]}